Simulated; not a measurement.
{"series": "Exchange of hydroxide, oxide or water for C₃H₆O₃, to give M(IV) with 1 × L-lactate, at a net charge of +2", "what_changes": "the element M", "about": "These values are gathered from the members' own records, and the series may have further members that aren't given here. A pair of members is compared in the methods that have both. The methods disagree on it if two put it in opposite orders, each by more than any stated margin, and it's otherwise too close to tell if one is within that margin. Signs are counted likewise. A percentage is null where the mean size is within the margin. Agreement between methods doesn't show that they're right.", "quantities": [{"quantity": "log₁₀ K of exchange, with 12 outer waters", "methods_and_checks": ["Single points in def2-TZVPD and SMD water, with any CCSD(T) in a local approximation (DLPNO) and near its basis limit, on B3LYP-D4's structures and vibrations of the lowest forms that a learned potential proposed, at 25 °C. Any CCSD(T) has ωB97M-V's outer waters. All methods share their arrangements, which scatter by about 6 kJ/mol a solute, so small differences between members may be chance. We found too few measured constants of this sort to check it. As a rough guide, this is the check of our binding constants. Against 553 binding constants that were measured, or follow from measured constants, ωB97M-V's values with 12 outer waters were 2.5 powers of ten off on average (50% of their mean size), with a mean error of +1.8.", {"for": ["Ti"], "about": "The local approximation can err more for a metal's oxo ions than for other species. On seven such reactions it was within 0.04 eV of canonical CCSD(T) for four, and off by 1.0, 2.2 and 2.3 powers of ten for the rest, the last being for HMnO₄'s pKa with no outer waters, which it puts at −2.0 against the canonical −4.3 (about 50% off)."}], "members": [{"member": "Ti", "note": "[TiO(H₂O)₅]²⁺ + C₃H₆O₃ ⇌ [Ti(C₃H₅O₃)(OH)(H₂O)₃]²⁺ + 2 H₂O.", "ωB97M-V": 3.8, "PBE0-D3(BJ)": 5.3, "r²SCAN-D4": 6.5}, {"member": "Zr", "note": "[Zr(OH)₂(H₂O)₆]²⁺ + C₃H₆O₃ ⇌ [Zr(C₃H₄O₃)(H₂O)₆]²⁺ + 2 H₂O.", "ωB97M-V": 6.1, "PBE0-D3(BJ)": 8.9, "r²SCAN-D4": 6.8}, {"member": "Hf", "note": "[Hf(OH)₂(H₂O)₆]²⁺ + C₃H₆O₃ ⇌ [Hf(C₃H₄O₃)(H₂O)₆]²⁺ + 2 H₂O.", "ωB97M-V": 9.5, "PBE0-D3(BJ)": 9.7, "r²SCAN-D4": 9.0}]}, {"quantity": "log₁₀ K of exchange, with no outer waters", "methods_and_checks": ["Single points in def2-TZVPD and SMD water, with any CCSD(T) in a local approximation (DLPNO) and near its basis limit, on B3LYP-D4's structures and vibrations of the lowest forms that a learned potential proposed, at 25 °C. Each species' form was chosen by ωB97M-V, allowing for outer waters, and so needn't be its lowest without them, or in another method. We found too few measured constants of this sort to check it. As a rough guide, this is the check of our binding constants. Against 553 binding constants that were measured, or follow from measured constants, ωB97M-V's values with no outer waters were 9.3 powers of ten off on average (185% of their mean size), with a mean error of +9.3.", {"for": ["Ti"], "about": "The local approximation can err more for a metal's oxo ions than for other species. On seven such reactions it was within 0.04 eV of canonical CCSD(T) for four, and off by 1.0, 2.2 and 2.3 powers of ten for the rest, the last being for HMnO₄'s pKa with no outer waters, which it puts at −2.0 against the canonical −4.3 (about 50% off)."}], "members": [{"member": "Ti", "note": "[TiO(H₂O)₅]²⁺ + C₃H₆O₃ ⇌ [Ti(C₃H₅O₃)(OH)(H₂O)₃]²⁺ + 2 H₂O.", "ωB97M-V": -0.4, "PBE0-D3(BJ)": 1.0, "r²SCAN-D4": 2.0, "LC-ωPBE-D3(BJ)": -0.6}, {"member": "Zr", "note": "[Zr(OH)₂(H₂O)₆]²⁺ + C₃H₆O₃ ⇌ [Zr(C₃H₄O₃)(H₂O)₆]²⁺ + 2 H₂O.", "ωB97M-V": 6.0, "PBE0-D3(BJ)": 6.5, "r²SCAN-D4": 5.7, "LC-ωPBE-D3(BJ)": 7.0}, {"member": "Hf", "note": "[Hf(OH)₂(H₂O)₆]²⁺ + C₃H₆O₃ ⇌ [Hf(C₃H₄O₃)(H₂O)₆]²⁺ + 2 H₂O.", "ωB97M-V": 6.4, "PBE0-D3(BJ)": 6.7, "r²SCAN-D4": 5.8, "LC-ωPBE-D3(BJ)": 7.3}]}, {"quantity": "the product's shortest bond from the centre to that ligand, in Å", "methods_and_checks": ["B3LYP-D4 in C-PCM water, with no outer waters. Each species' form was chosen by ωB97M-V, allowing for outer waters, and so needn't be its lowest without them, or in another method."], "members": [{"member": "Ti", "note": "In [Ti(C₃H₅O₃)(OH)(H₂O)₃]²⁺.", "B3LYP-D4": 1.798}, {"member": "Zr", "note": "In [Zr(C₃H₄O₃)(H₂O)₆]²⁺.", "B3LYP-D4": 1.977}, {"member": "Hf", "note": "In [Hf(C₃H₄O₃)(H₂O)₆]²⁺.", "B3LYP-D4": 1.993}]}]}